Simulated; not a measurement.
{"formula": "Sn6As2Te3Se", "space_group": "C2/m", "property": "electric field gradients and quadrupole couplings", "method": {"name": "r²SCAN+rVV10", "program": "dft", "known_error": "In our tests on 74 crystals, 83 quadrupole couplings of various elements lay typically 10% from the measured ones, and within 25% four times in five, though small ones can be far off."}, "notes": ["Spin–orbit coupling is left out, which can move the gradients at and beside Sn and Te. In our tests it moved some heavy elements' by next to nothing, and Bi's in Bi₂Se₃ by over half."], "caution": "Some of these results are doubtful; see the notes after them.", "structure": {"cell": {"a": 18.783, "b": 4.262, "c": 8.569, "beta": 104.05}, "sites": [["Sn", "4i", 0.1662, 0, 0.6018], ["Sn", "4i", 0.1737, 0, 0.0662], ["Sn", "4i", 0.4918, 0, 0.2559], ["As", "4i", 0.3333, 0, 0.1655], ["Te", "2a", 0, 0, 0], ["Te", "4i", 0.3338, 0, 0.6655], ["Se", "2c", 0, 0, 0.5]], "relaxed_in": "r²SCAN+rVV10", "starting_structure": "a calculated one from the Alexandria database"}, "values": {"sites": null}, "ground_state": {"method": "r²SCAN+rVV10", "program": "dft", "energy_above_hull_meV_per_atom": 41, "magnetic_order": "none"}, "notes_on_the_results": {"notes": ["The gradients are for atoms at rest. Vzz is the tensor's principal value of largest size, in 10²¹ V/m², and η its asymmetry. C_Q is the size of eQVzz/h, for ⁷⁵As, which has spin 3/2 and Q = +311 mb (Stone, IAEA, INDC(NDS)-0833, 2021). A site's number counts its element's sites in the structure's order. None is given as a value, since a gradient at As didn't settle.", "The gradient at As didn't settle, since its Vzz of about −1.68 changes by 0.71 on a coarser mesh of k-points.", "Vzz at other sites: Sn1 +5.37, Sn2 +1.92, Sn3 −5.85, Te1 +7.12, Te2 +7.35, Se −4.08.", "At another element's site that isn't called unsure, a coarser mesh of k-points may change the gradient by up to a quarter, or by 0.04 × 10²¹ V/m² where it is small."]}, "run_times": {"this_property": ["r²SCAN+rVV10 single point with electric field gradients, 2 runs (12 atoms): 35 s (288 k-points) and 49 s (600 k-points) on 16 vCPUs (Intel Xeon)."]}}